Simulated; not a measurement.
{"formula": "ZrIrPtCu", "space_group": "Pmmm", "property": "plasma frequency and Fermi velocity", "method": {"name": "r²SCAN", "program": "The DFT code and BoltzTraP2 26.3.1", "known_error": "In our tests on 28 metals, its plasma frequencies missed the measured ones by 13% in the median and were mostly too high, most of all in the magnets Fe and FeSn, at 1.7 and 2.6 times the measured."}, "notes": ["BoltzTraP2 interpolated the bands from 540 irreducible k-points. The sums over the Fermi surface are at 300 K, without spin–orbit coupling. The plasma frequency is Drude's, unscreened. All electrons are taken to have one mean free path λ, which isn't calculated. Correlations that make electrons heavier are left out."], "values": {"plasma_frequency_eV": 3.27, "rms_fermi_velocity_1e5_m_per_s": 5.34, "resistivity_times_mean_free_path_1e-16_ohm_m2": 28.8, "lowest_plasma_frequency_eV": 3.15, "highest_plasma_frequency_eV": 3.35, "resistivity_times_mean_free_path_along_best_axis_1e-16_ohm_m2": 26.1, "resistivity_times_mean_free_path_along_worst_axis_1e-16_ohm_m2": 32.0}, "structure": {"cell": {"a": 3.737, "b": 3.974, "c": 4.122}, "sites": [["Zr", "1a", 0, 0, 0], ["Ir", "1f", 0.5, 0.5, 0], ["Pt", "1d", 0.5, 0, 0.5], ["Cu", "1g", 0, 0.5, 0.5]], "relaxed_in": "r²SCAN", "starting_structure": "a calculated one from the Alexandria database"}, "ground_state": {"method": "r²SCAN", "program": "dft", "energy_above_hull_meV_per_atom": 27, "magnetic_order": "none"}, "notes_on_the_results": {"notes": ["The plasma frequency is 3.35 eV along b, 3.30 along c and 3.15 along a, with a root mean square of 3.27. On their own k-mesh, these sums have 0.22 states per eV and atom at the Fermi level.", "The resistivity times λ is 26.1 × 10⁻¹⁶ Ω m² along a, 28.8 along b and 32.0 along c, with a harmonic mean of 28.8."]}, "run_times": {"this_property": ["r²SCAN single point with band energies, 3 runs (4 atoms, 686 k-points): from 8 s (bands at 205 k-points) to 19 s (bands at 320 k-points) on 4 vCPUs (AMD EPYC), summing to 37 s.", "BoltzTraP2, band interpolation and Boltzmann transport, 2 runs (4 atoms, 5 bands): 10 s (205 irreducible k-points) and 11 s (540 irreducible k-points) on 4 vCPUs (Intel Xeon).", "Together these used 3.9 vCPU-minutes."]}}